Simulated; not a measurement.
{"formula": "Ra2FeSbO6", "space_group": "Fm-3m", "property": "refractive index and optical absorption", "method": {"name": "r²SCAN+U by independent particles, moved to HSE06's gap, without excitons, local fields, phonons or spin–orbit coupling", "program": "dft", "known_error": "We have no test on magnets, and in our tests on 54 other crystals with direct gaps over 1.2 eV, it missed the refractive index measured below the gap by 3% on average."}, "notes": ["In a magnet one shift for all transitions is crude, and those within an ion's own shell, which colour many such crystals, are missing. Its magnetic order, with its orbitals, has less symmetry than the given structure, and so adds to any difference between polarisations. Domains, or warmth, would average that part out. If p, d or f levels of Sb form a band edge, spin–orbit coupling mixes them, which can brighten a weak or forbidden transition, though not one that parity forbids.", "The onsets share the error of HSE06's gap. In our tests on 44 magnetic insulators of 3d metals, HSE06 missed the measured gap, mostly an edge of absorption, by 0.7 eV on average, and was usually too wide.", "The remaining notes are on the crystal's structure and ground state.", "Nearly all the compounds of Ra from which the hull is built are copies of like elements' compounds, so a missing competing phase is likelier than usual.", "In our tests on oxides, the gap in r²SCAN with a U missed measured ones by 0.5 eV on average, and was about as often too wide as too narrow.", "r²SCAN+U can choose the wrong magnetic order, or give one to a crystal that really has none."], "caution": "Some of these results are doubtful; see the notes after them.", "values": {"refractive_index_at_long_wavelengths": 2.15, "electronic_permittivity": 4.61, "refractive_index_at_589_nm": 2.24, "abbe_number": 15, "onset_of_direct_absorption_at_1_per_μm_eV": 3.45, "onset_above_band_gap_eV": 0.25, "onset_of_direct_absorption_at_10_per_μm_eV": 3.6, "direct_absorption_at_589_nm_per_μm": 0, "efficiency_of_an_ideal_solar_cell_0.5_μm_thick_by_direct_absorption_percent": 1.5}, "structure": {"cell": {"a": 8.227}, "sites": [["Ra", "8c", 0.25, 0.25, 0.25], ["Fe", "4a", 0, 0, 0], ["Sb", "4b", 0.5, 0.5, 0.5], ["O", "24e", 0.2539, 0, 0]], "relaxed_in": "r²SCAN+U (U = 2.5 eV on Fe)", "starting_structure": "a guess, made by putting other elements into another crystal's structure, with its cell estimated from like compounds, by learned potentials and a fit to DFT's volumes"}, "ground_state": {"method": "r²SCAN+U", "program": "dft", "energy_above_hull_meV_per_atom": 0, "magnetic_order": "antiferromagnetic"}, "notes_on_the_results": {"notes": ["Every transition is moved up by 1.06 eV, which makes the least direct gap 3.33 eV, as in HSE06. The band gap in HSE06 is 3.20 eV, and without phonons nothing is absorbed between the two.", "The transition across r²SCAN+U's least direct gap is forbidden or nearly so: its Kane energy 2|p|²/m is under 0.01 eV. The first transition at that point whose mean Kane energy is 1 eV or more lies 1.81 eV higher.", "The polarisations' onsets lie close together: their spread, from where one reaches 1 per μm to where all do, is 0.07 eV.", "Up to 10 eV, the mean ε₂, smoothed by 0.1 eV, has peaks of 4.7 at 4.5 eV and 2.6 at 6.2 eV.", "Sunlight (AM1.5G) offers 1.1 mA/cm² above the band gap of 3.20 eV, of which a film 500 nm thick on a mirror, with no reflection at its front, absorbs 0.6 by direct transitions. With only the radiative loss of a perfect absorber with that gap, a film's efficiency would be 1.5%.", "The order of its spins splits polarisations that the given structure makes alike, so the spread of the onsets is unsure, and the birefringence may owe something to that order."]}, "run_times": {"this_property": ["HSE06 single point with band energies (20 atoms, 3×3×3 k-mesh, bands at 9 k-points, spin-polarised): 37 s on 32 vCPUs (Intel Xeon).", "r²SCAN+U single point with independent-particle optics, 2 runs (20 atoms, 150 k-points, spin-polarised): 25 s (1 k-point for the optics, 59 empty bands) and 12 min (90 empty bands, k·p interpolation between the k-points) on 16 vCPUs (Intel Xeon).", "Together these used 3.6 vCPU-hours."]}}